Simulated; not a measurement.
{"formula": "LiO2", "space_group": "Pnnm", "property": "Bader charges", "method": {"name": "r²SCAN, with Bader's analysis of the density", "program": "our DFT code", "known_error": "In our tests on over 100 crystals, our DFT code's and VASP's mean charges of an element differed by 0.01 e in the median, and by about 0.3 e at most, in perchlorates, where our DFT code's match a calculation with all the electrons."}, "notes": ["A Bader charge is not an oxidation state: in a salt it's usually smaller, and in an alloy it also counts how the atoms share the space.", "Our own script averages the atoms' charges, and gives any maximum of the density on a bond between two like atoms of a non-metal or metalloid to those atoms.", "The remaining notes are on the crystal's structure and ground state.", "r²SCAN can choose the wrong magnetic order, or give one to a crystal that really has none."], "caution": "The crystal's structure or ground state is in some doubt; see the notes after the results.", "values": {"mean_charges_e": {"Li": 0.9, "O": -0.45}, "mean_basin_volumes_Å3": {"Li": 2.9, "O": 12.0}}, "structure": {"cell": {"a": 4.052, "b": 4.835, "c": 2.741}, "sites": [["Li", "2a", 0, 0, 0], ["O", "4g", 0.1218, 0.4087, 0]], "relaxed_in": "r²SCAN", "starting_structure": "a calculated one from the Alexandria database"}, "ground_state": {"method": "r²SCAN", "program": "our DFT code", "energy_above_hull_meV_per_atom": 40, "magnetic_order": "antiferromagnetic"}, "notes_on_the_results": {"notes": ["The remaining notes are on the crystal's structure and ground state.", "In r²SCAN, a gap as narrow as this crystal's is often half the real one, or less."]}, "run_times": {"this_property": ["Our DFT code, r²SCAN single point with Bader charges (12 atoms, 352 k-points, spin-polarised): 11 s on 16 vCPUs (AMD EPYC)."]}}